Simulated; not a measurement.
{"formula": "ScZrMoO6", "space_group": "P4_2nm", "property": "surface energy and band edges", "of": {"face": "(1 0 2)", "terminations": ["O, with Zr at 0.42 Å beneath it as cut", "O, with Sc at 0.43 Å beneath it as cut"]}, "method": {"name": "r²SCAN+U (U = 2.7 eV on Mo) on a slab", "program": "dft"}, "notes": ["The cut isn't flat, but goes round some atoms.", "The slab's two sides differ, so its energy and stress are their means, and any pair of numbers is in the order of the terminations.", "In the slab, the orbitals that have a U started from the crystal's own filling. The free atoms were slightly shaken. The outer ions' other fillings weren't searched, and one may lie lower.", "The slab is bare and stoichiometric. A learned potential (PET-OMat) chose its cut and starting positions, from which r²SCAN+U relaxed it, with its middle held.", "The remaining notes are on the crystal's structure and ground state.", "The gap in r²SCAN+U may be too narrow, but a U on Mo or W can also open a gap in a crystal that is really a metal.", "r²SCAN+U can choose the wrong magnetic order, or give one to a crystal that really has none.", "A U can give moments to a compound with one d electron that really has none, as it does the metal SrVO₃, and VO₂, whose ions really pair."], "caution": "Some of these results are doubtful; see the notes after them.", "values": {"mean_surface_energy_J_per_m2": null, "ionisation_energy_eV": null, "electron_affinity_eV": null}, "structure": {"cell": {"a": 4.751, "c": 9.599}, "sites": [["Sc", "2a", 0, 0, 0], ["Zr", "2a", 0, 0, 0.3408], ["Mo", "2a", 0, 0, 0.6703], ["O", "4c", 0.1926, 0.1926, 0.8297], ["O", "4c", 0.1921, 0.1921, 0.509], ["O", "4c", 0.2143, 0.2143, 0.1713]], "relaxed_in": "r²SCAN+U (U = 2.7 eV on Mo)", "starting_structure": "a calculated one from the Alexandria database", "slab": {"atoms": 72, "thickness_A": 13.5, "surface_cell": {"a": 4.75, "b": 13.51, "gamma": 90.0}}}, "ground_state": {"method": "r²SCAN+U", "program": "dft", "energy_above_hull_meV_per_atom": 57, "magnetic_order": "antiferromagnetic"}, "notes_on_the_results": {"notes": ["Those differ slightly, which adds to the error of any difference between the runs, and can by itself fail a check.", "The slab, or the cell that it's set against, may not have kept the crystal's state of spins and orbitals. So its figures are unreliable, and none is given as a value.", "The cut breaks 6.2 Sc–O (2.07 to 2.19 Å), 6.2 Zr–O (2.07 to 2.17 Å) and 3.1 Mo–O (2.00 to 2.02 Å) bonds per nm², for the two new faces together."], "on_the_method": {"known_error": "None applies, since it gives no value."}}, "run_times": {"this_property": ["The learned potential PET-OMat, first guess at the structure, which DFT may not use (36 atoms): 12 s on 4 vCPUs (AMD EPYC).", "The learned potential PET-OMat, screening and relaxations of candidate slabs, 4 runs: from 79 s (at most 96 atoms, 1 face) to 8.2 min (at most 200 atoms, 9 faces) on 16 vCPUs, summing to 15 min.", "r²SCAN+U relaxation in a fixed cell, 11 runs (spin-polarised): from 72 s (36 atoms, 40 k-points, 6 steps) to 21 min (144 atoms, 4 k-points, cell with vacuum, 8 steps) on 16 vCPUs, summing to 1.8 h.", "r²SCAN+U single point, 17 runs (spin-polarised): from 16 s (36 atoms, 48 k-points) to 11 min (216 atoms, 6 k-points, cell with vacuum) on 16 vCPUs, summing to 58 min.", "r²SCAN+U single point (108 atoms, 48 k-points, spin-polarised, cell with vacuum): 8.9 min on 32 vCPUs (AMD EPYC).", "r²SCAN+U single point with band energies, 4 runs (spin-polarised): from 26 s (36 atoms, 45 k-points, bands at 1 k-point) to 27 min (216 atoms, 6 k-points, bands at 14 k-points, cell with vacuum) on 16 vCPUs (Intel Xeon), summing to 60 min.", "HSE06 single point with band energies, 2 runs (36 atoms, 45 k-points, bands at 6 k-points, spin-polarised): 3.0 to 4.0 min each on 32 vCPUs (Intel Xeon).", "PBEsol+U single point, 2 runs (36 atoms, 12 k-points, spin-polarised): 19 to 43 s each on 4 vCPUs (AMD EPYC).", "PBEsol+U search for the lowest filling of the orbitals (36 atoms, 12 k-points, spin-polarised, light settings): 2.3 min on 4 vCPUs (AMD EPYC).", "HSE06 single point, 2 runs (144 atoms, 2 k-points, spin-polarised, cell with vacuum): 3.8 to 4.9 h each on 32 vCPUs (Intel Xeon).", "HSE06 single point, unfinished (72 atoms, 6 k-points, spin-polarised, cell with vacuum): 20 h on 16 vCPUs (Intel Xeon).", "r²SCAN+U single point (108 atoms, 10 k-points, spin-polarised, cell with vacuum): 70 min on 16 vCPUs (Intel Xeon).", "r²SCAN+U single point (108 atoms, 48 k-points, spin-polarised, cell with vacuum): 81 min on 32 vCPUs (Intel Xeon).", "Together these used 732 vCPU-hours.", "These runs were for 5 cuts of its faces together."]}}